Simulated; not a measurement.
{"formula": "KNaNdNbO5", "space_group": "P4/nmm", "property": "orbital make-up of the electronic states", "method": {"name": "r²SCAN, with Löwdin's projections of the states", "program": "our DFT code", "known_error": "In our tests on 61 crystals, our DFT code and VASP agreed within 0.05 eV on a centre and 1 point on a share nine times in ten, but another choice of orbitals often changes a share by 10 to 60% of itself, and typically moves a centre by 0.1 eV, or by 0.3 for an early metal's d and 0.7 for a metal's p."}, "notes": ["Our DFT code projects the states on free atoms' orbitals, made orthogonal by Löwdin's method, and our own script averages over energy, so counts and shares are approximate.", "A shell's centre is the mean energy of the middle 80% of its filled states, over all its element's atoms, and its marks are the means around their 10% and 90% points. Its count includes its share of the bonds, so a formally empty shell has one too.", "What a shell has below the lowest energy that is counted, as in the 2s bands of N, O and F, is left out, so its count can be short.", "Energies are from the valence-band top, and states are counted down to −12 eV, or −17 for K 3p. A shell may have gaps between its marks, so its centre is a mean and needn't be a level. Weight in a distant band can pull a mark far out, and the centre too.", "The shares of the highest filled and the lowest empty state are means over any states that are degenerate with them. Those within 0.3 eV can differ, since a flatter band nearby can outweigh that state.", "The rest of the states lies in shells that aren't named, such as most elements' outer s, or in no orbital, as between the atoms. Most metals' empty p shells aren't projected on, so their neighbours' counts and shares take in part of that weight.", "The d shell of Nd is wide enough to take in part of the neighbours' states, so its weight in the filled states can be too high.", "The remaining notes are on the crystal's structure and ground state.", "Nd is calculated as trivalent, with its 4f electrons held in the core, so their moment and levels are left out. Its PAW file is pslibrary's, regenerated with an added f projector that was set by agreement with VASP.", "The gap in r²SCAN is usually too narrow, but the 4f levels that are left out, above all Pr's and Tb's, can really lie inside a wide gap, and make the real one narrower still."], "structure": {"origin_choice": 2, "cell": {"a": 5.736, "c": 8.247}, "sites": [["K", "2a", 0.75, 0.25, 0], ["Na", "2c", 0.25, 0.25, 0.2413], ["Nd", "2b", 0.75, 0.25, 0.5], ["Nb", "2c", 0.25, 0.25, 0.7439], ["O", "2c", 0.25, 0.25, 0.9667], ["O", "8j", 0.0199, 0.0199, 0.6725]], "relaxed_in": "r²SCAN", "starting_structure": "a calculated one from the Materials Project"}, "values": {"filled_shells": {"K 3p": {"electrons_per_atom": 6.0, "centre_eV": -12.7, "lower_mark_eV": -12.8, "upper_mark_eV": -12.6}, "Nd 5d": {"electrons_per_atom": 1.2, "centre_eV": -2.58, "lower_mark_eV": -3.7, "upper_mark_eV": -1.0}, "Nb 4d": {"electrons_per_atom": 2.6, "centre_eV": -3.36, "lower_mark_eV": -3.8, "upper_mark_eV": -2.7}, "O 2p": {"electrons_per_atom": 4.9, "centre_eV": -1.93, "lower_mark_eV": -3.5, "upper_mark_eV": -0.6}}, "shares_within_0.3_eV_of_the_valence_band_top_percent": {"O 2p": 97, "Nd 5d": 1, "the rest": 2}, "shares_within_0.3_eV_of_the_conduction_band_bottom_percent": {"Nd 5d": 43, "Nb 4d": 19, "O 2p": 17, "the rest": 21}, "shares_of_the_highest_filled_state_percent": {"O 2p": 99, "the rest": 1}, "shares_of_the_lowest_empty_state_percent": {"Nd 5d": 43, "Nb 4d": 20, "O 2p": 15, "the rest": 22}}, "ground_state": {"method": "r²SCAN", "program": "our DFT code", "energy_above_hull_meV_per_atom": 0, "magnetic_order_without_4f_moments": "none"}, "notes_on_the_results": {"notes": ["The highest energy at which K 3p holds most of the states is −12.60 eV, and the next band begins 8.50 eV above that."]}, "run_times": {"this_property": ["Our DFT code, r²SCAN single point with density of states (18 atoms, 75 k-points, 700-point k-mesh for the density of states): 16 s on 16 vCPUs (AMD EPYC)."]}}